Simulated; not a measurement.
{"formula": "Nb5Cu", "space_group": "P4/mmm", "property": "orbital make-up of the electronic states", "method": {"name": "r²SCAN, with Löwdin's projections of the states", "program": "our DFT code", "known_error": "In our tests on 61 crystals, our DFT code and VASP agreed within 0.05 eV on a centre and 1 point on a share nine times in ten, but another choice of orbitals often changes a share by 10 to 60% of itself, and typically moves a centre by 0.1 eV, or by 0.3 for an early metal's d and 0.7 for a metal's p."}, "notes": ["Our DFT code projects the states on free atoms' orbitals, made orthogonal by Löwdin's method, and our own script averages over energy, so counts and shares are approximate.", "A shell's centre is the mean energy of the middle 80% of its filled states, over all its element's atoms, and its marks are the means around their 10% and 90% points. Its count includes its share of the bonds, so a formally empty shell has one too.", "Energies are from the Fermi level, and states are counted down to −12 eV, or −17 for Nb 4d. A shell may have gaps between its marks, so its centre is a mean and needn't be a level. Weight in a distant band can pull a mark far out, and the centre too.", "Densities of states are of both spins, and are converged to about 5%, except beside narrow peaks and in dips. Those at the Fermi level are averaged over about 0.1 eV, so beside a steep edge they take in its tail.", "The rest of the states lies in shells that aren't named, such as most elements' outer s, or in no orbital, as between the atoms. Most metals' empty p shells aren't projected on, so their neighbours' counts and shares take in part of that weight."], "values": {"filled_shells": {"Nb 4d": {"electrons_per_atom": 4.3, "centre_eV": -1.78, "lower_mark_eV": -3.7, "upper_mark_eV": -0.4}, "Cu 3d": {"electrons_per_atom": 9.6, "centre_eV": -3.38, "lower_mark_eV": -4.0, "upper_mark_eV": -2.0}}, "states_at_the_fermi_level_per_eV_per_atom": 1.01, "mean_states_per_eV_per_atom_in_ranges_from_the_fermi_level": {"−1.5 to 0 eV": 1.26, "−0.3 to 0 eV": 1.02, "0 to 0.3 eV": 0.92, "0 to 1.5 eV": 0.73}, "shares_at_the_fermi_level_percent": {"Nb 4d": 82, "Cu 3d": 3, "the rest": 15}, "states_at_the_fermi_level_per_eV_per_atom_of_its_element": {"Nb 4d": 0.99, "Cu 3d": 0.2}}, "structure": {"cell": {"a": 3.329, "c": 9.186}, "sites": [["Nb", "1a", 0, 0, 0], ["Nb", "2g", 0, 0, 0.3472], ["Nb", "2h", 0.5, 0.5, 0.1773], ["Cu", "1d", 0.5, 0.5, 0.5]], "relaxed_in": "r²SCAN", "starting_structure": "a calculated one from the Alexandria database"}, "ground_state": {"method": "r²SCAN", "program": "our DFT code", "energy_above_hull_meV_per_atom": 50, "magnetic_order": "none"}, "notes_on_the_results": {"notes": ["Within 1.5 eV of the Fermi level the density of states, per eV and atom and averaged over about 0.1 eV, is highest (1.52) at −0.55 eV. Within 1.5 eV of the Fermi level it is lowest (0.55) at +0.90 eV."]}, "run_times": {"this_property": ["Our DFT code, r²SCAN single point with density of states (6 atoms, 484 k-points, 2,800-point k-mesh for the density of states): 34 s on 4 vCPUs (AMD EPYC)."]}}